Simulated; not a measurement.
{"property": "capture of carriers at a defect's level", "host": "monoclinic HfO₂", "formula": "HfO2", "space_group": "P2_1/c", "defect": "F on a site of O next to S on a site of O", "symbol": "F_O–S_O", "level": "(+2/+1)", "lies_on": "site 2 of O's 2 kinds (3 Hf at a mean 2.08 Å in the crystal) and site 2 of O's 2 kinds (3 Hf at a mean 2.08 Å in the crystal)", "series": ["Capture at the levels of F_O–S_O in monoclinic HfO₂", "Capture at the (+2/+1) level of F_O in monoclinic HfO₂, alone and with a neighbouring defect", "Capture at the (+2/+1) level of S_O in monoclinic HfO₂, alone and with a neighbouring defect"], "method": "Every value is calculated by DFT, and not measured, in our plane-wave PAW DFT code. Each is under its method's name: the screened hybrid HSE06; DD-r²SCAN, which is r²SCAN with a share of 1/ε∞ = 0.22 of unscreened exact exchange; the middle-range hybrid HISS; or plain r²SCAN, whose gap is too narrow. The cell has 144 sites, on r²SCAN's lattice, with one mean-value k-point and smooth cutoffs centred on 510 eV (HSE06 and HISS) and 570 eV (DD-r²SCAN and r²SCAN). Each charge's start came from a search of many sites, shapes and spins in r²SCAN and HSE06, on an earlier build. HSE06 relaxed those starts. To find two states that a downhill path joins, one charge's structure is then given the other charge and relaxed. Each method relaxed both states at those spins, and followed each along the line through the minima, with closed shells kept unpolarised. Lower electronic states were searched for at both minima's structures, and not at the other points. The points take a looser SCF tolerance than the default, which moved a test's energy by under 0.2 meV. Where the carrier leaves its orbital on the defect, the difference of the two curves is extended as a straight line. Levels have Kumagai and Oba's correction (Phys. Rev. B 89, 195205), and count from that method's own band edges. The ions beyond the cell are added, as a second vibration that a point charge displaces, to the relaxation energies, Huang–Rhys factors, light, barriers and cross-sections. Cross-sections follow Alkauskas, Yan and Van de Walle (Phys. Rev. B 90, 075202), on each method's anharmonic curves. All take HSE06's electron–phonon coupling with the bands within 26 meV of the edge, uncorrected for the cell's charge, and a point charge's Sommerfeld factor at HSE06's harmonic mean mass. That analysis is by our own code. There is no spin–orbit coupling, dispersion term, vibrational entropy or narrowing of the gap by vibrations.", "lab_check": {"result": "This kind missed most of the marks that were set before it was compared with measurements. Only its levels passed. The figures are HSE06's, mostly for Si, Ge and GaN, and no gate oxide or silicon nitride was checked.", "levels": "Passed in HSE06 and DD-r²SCAN, and missed in the other two. 55 of 57 were found, and missed by 0.13 eV on average (10% of the gap), and by up to 0.67. DD-r²SCAN's missed by 0.13, HISS's by 0.18 and r²SCAN's by 0.28. Differences within a host missed by 0.14 eV, which is 90% of their mean size, though those over 0.2 eV had the right sign in 93% of pairs. The only three in oxides (Ga₂O₃ and ZnO) were all about 0.4 eV too shallow (34 to 71% of their depth). HSE06's gaps of GaN and AlN are 8% too narrow, and the other hybrids' 5 to 16% too wide. Oxides' gaps may be further off.", "relaxation_energies": "Missed. 20 were too large by 0.17 eV on average (53% of the measured mean), as an offset and not a factor, and the other hybrids' were larger still. In GaN about 0.07 eV of that comes from how the measured ones are defined. Changes within a host were good to 28%, and those over 0.1 eV had the right sign in 96% of pairs. Ten phonon energies were 37% too low, largely as they leave out the ions beyond the cell.", "light": "Missed. All 16 energies were too low, by 0.45 eV on average (17%; DD-r²SCAN's missed by 12% and HISS's by 11%) and by up to 1.3 in ZnO, though changes over 0.2 eV within a host all had the right sign. Ten widths in GaN were within 11% on average, but their order was unreliable.", "cross_sections": "Missed badly. 30 of 44 got a value. The 16 that release under three times their relaxation energy were off by a median factor of 10, and by up to 10⁵. The other 14 were off by a median factor of about 6,000, and by up to 10¹⁰ or more, nearly all too low, as were all 7 at attractive centres.", "barriers": "Missed. The cross-sections' own had a value for only 11, which missed by 0.02 eV on average, or as much as their size. Of the 16 classical barriers on the curves, 8 were under 0.1 eV, and the rest were 0.12 to 2.3 eV. So a high barrier or a small cross-section here doesn't show that the real capture is slow."}, "known_error": "A random sample, of 69 levels of 25 defects, was repeated in HSE06 in a cell about twice as large, at one k-point. In gaps over 2 eV the levels moved by 0.3% of the gap on average, the relaxation energies by 1.5% of their mean and the barriers by 5% of theirs. In narrower gaps those were 1.3%, 7% and 27%, the last mostly in a few cases. Cross-sections typically moved under twofold, but at worst by over 10⁵ (in Ge). By the later, fuller set of those repeats, about one in nine distances between the minima, and one in seven Huang–Rhys factors, moved by 10% or more. Searching 26 crossings in all coordinates changed their barriers by about 20% of their mean, and lowered 5 by over 0.1 eV. In a small cell, VASP's HSE06 repeated 172 sums of the two relaxation energies to 0.3% of their mean in the wider gaps, and to 0.5% in the narrower. In one more it ended in another electronic state, and was 55% higher. A barrier that rests on an extended curve is rough. Searching 61 defects again, with three times the random moves, found a lower state at 7 of their 183 stable charges (4%).", "definitions": "Q is the mass-weighted distance along the straight line from the higher charge's minimum (x = 0) to the lower's (x = 1). A charge's relaxation energy is its energy at the other's structure above its own minimum. Its phonon energy is from the cell's curvature along Q about that minimum, and its Huang–Rhys factor counts the phonons in its relaxation. A barrier on the curves is the least classical energy at which the two states meet, with the carrier at its band's edge. Tunnelling or a crossing off the line can make a real activation energy far lower, and a repulsive centre's field adds to it. Marcus's is (released − λ)²/4λ, for the mean relaxation energy λ, where the two are within twofold. A capture is inverted if it releases more than the final charge's relaxation energy. Light's energies are vertical ones, between the level and that band's edge. They're given where they lie in the gap and both charges keep the carrier on the defect, and don't show that it glows. A width is at half height, for a Gaussian. It takes one vibration along the line for all those in the cell, and so is narrower than they would give wherever soft and stiff ones both take part. A cross-section is for direct capture by many phonons alone, into one final structure, and is the coefficient over √(3kT/m), with the density-of-states mass. It leaves out capture through excited or hydrogen-like states, other vibrations, Auger capture and light, so a real one can be far larger. The carrier is taken to be in its band, though many oxides trap holes by themselves. A host's atom between the sites, with an empty site beside it, has sometimes just swung aside by about 1 Å, with its bonds whole. A small v is a vacancy.", "notes_with_values_in_HSE06_unless_they_name_another_method": ["In this host HSE06 traps a hole with no defect, about 0.11 eV from its band's edge. So a defect binds one only by as much as its level is deeper than that.", "Some of these results are doubtful; see the notes after them."], "band_gap_eV": {"HSE06": 5.72, "DD-r²SCAN": 6.58, "HISS": 6.58, "r²SCAN": 4.59}, "level_above_valence_band_eV": {"HSE06": 1.36, "DD-r²SCAN": 1.78, "HISS": 1.83, "r²SCAN": 0.68}, "distance_between_the_minima_u½Å": {"HSE06": 2.9, "DD-r²SCAN": 2.93, "HISS": 2.93, "r²SCAN": 2.68}, "longest_move_of_an_atom_Å": {"HSE06": 0.27, "DD-r²SCAN": 0.28, "HISS": 0.29, "r²SCAN": 0.25}, "part_of_each_relaxation_energy_from_ions_beyond_the_cell_eV": 0.28, "states": [{"charge": 2, "net_spin_μB": 1, "structure_in_HSE06": "One F lies 0.39 Å from a 3-fold site of O, with 3 Hf at 2.18 to 2.34 Å, 5 O at 2.47 to 2.67 Å and 1 S at 2.60 Å. One S lies between the sites, with 7 O at 2.35 to 2.94 Å, 4 Hf at 2.44 to 2.88 Å and 1 F at 2.60 Å. A 3-fold site of O is empty, 3.11 Å from the F and 1.01 Å from the S. Those two atoms are 2.60 Å apart. Only an atom's twelve nearest neighbours are counted, and others may be as near as the last.", "relaxation_energy_eV": {"HSE06": 1.1, "DD-r²SCAN": 1.15, "HISS": 1.22, "r²SCAN": 0.91}, "phonon_energy_meV": {"HSE06": 30, "DD-r²SCAN": 31, "HISS": 32, "r²SCAN": 29}, "Huang_Rhys_factor": {"HSE06": 30.0, "DD-r²SCAN": 31.0, "HISS": 33.0, "r²SCAN": 25.0}}, {"charge": 1, "net_spin_μB": 0, "structure_in_HSE06": "One F lies 0.41 Å from a 3-fold site of O, with 3 Hf at 2.19 to 2.32 Å, 5 O at 2.47 to 2.71 Å and 1 S at 2.65 Å. One S lies 0.79 Å from a 3-fold site of O, with 4 Hf at 2.38 to 3.00 Å, 1 F at 2.65 Å and 7 O at 2.72 to 3.03 Å. Those two atoms are 2.65 Å apart. Only an atom's twelve nearest neighbours are counted, and others may be as near as the last.", "relaxation_energy_eV": {"HSE06": 1.45, "DD-r²SCAN": 1.51, "HISS": 1.59, "r²SCAN": 1.25}, "phonon_energy_meV": {"HSE06": 34, "DD-r²SCAN": 35, "HISS": 36, "r²SCAN": 34}, "Huang_Rhys_factor": {"HSE06": 38.0, "DD-r²SCAN": 39.0, "HISS": 40.0, "r²SCAN": 32.0}}], "electron_capture": {"reaction": "F_O–S_O(+2) + e⁻ → F_O–S_O(+1)", "centre": "attractive", "energy_released_eV": {"HSE06": 4.36, "DD-r²SCAN": 4.8, "HISS": 4.75, "r²SCAN": 3.9}, "barrier_rests_on_an_extended_curve_in": "HSE06 and r²SCAN", "Marcus's_barrier_eV": {"HSE06": 1.86, "DD-r²SCAN": 2.26, "HISS": 2.0, "r²SCAN": 1.84}, "emitted_light_eV": {"HSE06": 2.91, "DD-r²SCAN": 3.29, "HISS": 3.16, "r²SCAN": 2.65}, "its_width_at_0_K_eV": {"HSE06": 0.62, "DD-r²SCAN": 0.63, "HISS": 0.65, "r²SCAN": 0.58}, "absorbed_light_that_frees_the_carrier_eV": {"HSE06": 5.46, "DD-r²SCAN": 5.95, "HISS": 5.97}, "doubts_on_the_cross_section": "In HSE06 the capture releases over three times its relaxation energy, where one vibration gives far too little, and other routes usually take over. An attractive centre often captures much faster through its hydrogen-like states.", "direct_multiphonon_cross_section_at_300_K_cm²": {"HSE06": "under 1e-24", "DD-r²SCAN": "under 1e-24", "HISS": "under 1e-24", "r²SCAN": 1.1e-24}, "in_HSE06": {"coupling_eV_per_u½Å": 0.022, "coupling_taken_at": "F_O–S_O(+1)", "Sommerfeld_factor_at_300_K": 21.0}}, "hole_capture": {"reaction": "F_O–S_O(+1) + h⁺ → F_O–S_O(+2)", "centre": "repulsive", "energy_released_eV": {"HSE06": 1.36, "DD-r²SCAN": 1.78, "HISS": 1.83, "r²SCAN": 0.68}, "barrier_on_the_curves_eV": {"HSE06": 0.02, "r²SCAN": 0.02}, "Marcus's_barrier_eV": {"HSE06": 0.0, "DD-r²SCAN": 0.04, "HISS": 0.03, "r²SCAN": 0.04}, "emitted_light_eV": {"HSE06": 0.26, "DD-r²SCAN": 0.63, "HISS": 0.61}, "its_width_at_0_K_eV": {"DD-r²SCAN": 0.48}, "absorbed_light_that_frees_the_carrier_eV": {"HSE06": 2.81, "DD-r²SCAN": 3.29, "HISS": 3.41, "r²SCAN": 1.93}, "direct_multiphonon_cross_section_at_300_K_cm²": {"HSE06": 4.1e-18, "DD-r²SCAN": 3.4e-19, "HISS": 4.6e-19, "r²SCAN": 3.3e-18}, "its_range_among_the_hybrids_in_decades": 1.1, "in_HSE06": {"coupling_eV_per_u½Å": 0.012, "coupling_taken_at": "F_O–S_O(+2)", "Sommerfeld_factor_at_300_K": 0.0014, "coefficient_at_300_K_cm³_per_s": 2.7e-11, "cross_section_cm²": {"150 K": 5.2e-19, "450 K": 1e-17}, "its_activation_energy_near_300_K_eV": 0.07}}, "agreement_between_methods": {"the_level_lies": {"in the gap's lower half": "HSE06, DD-r²SCAN, HISS and r²SCAN"}, "the_lower_barrier_on_the_curves_is": {"the hole's": "HSE06, DD-r²SCAN, HISS and r²SCAN"}, "the_electron's_capture_is": {"inverted": "HSE06, DD-r²SCAN, HISS and r²SCAN"}, "the_hole's_capture_is": {"inverted": "HSE06, DD-r²SCAN and HISS", "not inverted": "r²SCAN"}, "range_of_λ_among_the_hybrids_as_percent_of_its_mean": 10}, "atoms_in_HSE06": {"orbital_that_takes_the_carrier": "By Löwdin's projections at x = 0.5 and one k-point, which can make like atoms differ, it has 49% on S1 (mostly p) and 21% on O1 (mostly p), and 2% on the half of the atoms that is furthest from the defect.", "bonds_and_near_distances_that_change_most_Å_from_+2_to_+1": ["S1–O1 2.35 → 2.76", "Hf2–S1 2.882 → 2.573", "Hf6–S1 2.813 → 2.998", "O8–Hf8 2.265 → 2.163", "Hf4–O2 2.243 → 2.317", "O9–Hf6 2.207 → 2.275", "Hf7–S1 3.261 → 3.198"], "columns": "atom | place at x = 0, in Å from the defect's middle | move to x = 1, in Å | moments at x = 0 and 1, in μB | Bader charges likewise", "nearest_atoms": ["F1 | 0.57 1.77 0.26 | 0.01 0.01 -0.01 | 0.01 0.00 | -0.82 -0.82", "S1 | -0.40 -0.64 0.30 | -0.01 -0.02 -0.27 | 0.47 0.00 | -0.78 -1.17", "Hf1 | -1.44 2.62 0.13 | 0.00 -0.01 -0.01 | 0.00 0.00 | 2.79 2.78", "Hf2 | -0.94 -0.43 -2.52 | 0.03 0.01 0.04 | 0.04 0.00 | 2.74 2.71", "Hf3 | 1.15 2.17 2.37 | 0.00 -0.01 -0.01 | 0.00 0.00 | 2.79 2.78", "Hf4 | -1.49 -2.85 0.20 | 0.02 0.02 0.04 | 0.02 0.00 | 2.69 2.69", "Hf5 | 1.89 -0.07 -0.33 | -0.03 0.00 0.00 | 0.01 0.00 | 2.68 2.67", "O1 | -0.65 -2.10 2.12 | -0.11 -0.14 0.15 | 0.29 0.00 | -1.21 -1.35", "O2 | -2.36 -1.64 -1.48 | -0.08 0.00 -0.01 | 0.01 0.00 | -1.41 -1.41", "O3 | 0.83 0.55 -2.07 | 0.05 0.03 -0.08 | 0.04 0.00 | -1.36 -1.36", "O4 | 2.67 1.00 1.32 | 0.00 0.00 0.00 | 0.00 0.00 | -1.40 -1.40", "O5 | -0.60 3.16 2.00 | 0.00 -0.01 0.01 | 0.00 0.00 | -1.36 -1.36", "O6 | -0.21 4.09 -0.56 | 0.00 0.00 0.00 | 0.00 0.00 | -1.35 -1.35", "O7 | 2.22 3.68 1.15 | 0.00 0.00 0.00 | 0.00 0.00 | -1.40 -1.40", "Hf6 | -1.78 -0.45 2.74 | 0.04 -0.06 -0.03 | 0.00 0.00 | 2.77 2.77", "O8 | -1.97 1.09 -1.26 | -0.07 0.07 -0.05 | 0.04 0.00 | -1.40 -1.41", "Hf7 | -3.56 -0.07 -0.27 | 0.02 -0.01 -0.03 | 0.00 0.00 | 2.78 2.78", "O9 | -2.85 1.05 3.96 | 0.00 0.00 -0.01 | 0.00 0.00 | -1.40 -1.40", "Hf8 | -3.15 2.12 -2.90 | 0.00 0.00 0.00 | 0.00 0.00 | 2.78 2.77"]}, "curves_in_HSE06": {"columns": "x | Q in u½Å | the cell's energy in eV above its own minimum, of F_O–S_O(+2) | of F_O–S_O(+1). Brackets mark a point that the curve leaves out, as one charge's electrons are changing their state there or before it, and a dash one that wasn't obtained.", "points": ["-1.53 | -4.43 | 2.578 | (6.931)", "-1.14 | -3.31 | 1.411 | (5.355)", "-0.77 | -2.24 | 0.620 | 3.721", "-0.40 | -1.16 | 0.156 | 2.300", "0.00 | 0.00 | 0.000 | 1.166", "0.25 | 0.73 | 0.056 | 0.653", "0.50 | 1.45 | 0.217 | 0.290", "0.75 | 2.18 | 0.473 | 0.073", "1.00 | 2.90 | 0.817 | 0.000", "1.35 | 3.91 | 1.426 | 0.145", "1.70 | 4.95 | (2.148) | 0.614", "2.05 | 5.94 | – | 1.424", "2.39 | 6.93 | – | 2.634"]}, "host_crystal": {"primitive_cell_Å": ["5.1136 0.0000 -0.0068", "0.0000 5.1816 0.0000", "-0.8647 0.0000 5.2237"], "supercell_matrix": [[-1, 2, -1], [1, 2, 1], [2, -1, -1]], "nearest_image_Å": 12.4, "means_over_directions_in_r²SCAN": {"optical_permittivity": 4.55, "static_permittivity": 17.6, "mean_longitudinal_optical_phonon_meV": 83}, "masses_of_one_band_and_valley_in_HSE06": {"electron": {"density_of_states": 1.6, "harmonic_mean": 1.3}, "hole": {"density_of_states": 3.1, "harmonic_mean": 2.7}}}, "notes_on_the_results": {"notes_with_values_in_HSE06_unless_they_name_another_method": ["In F_O–S_O(+2), S has left its site.", "F_O–S_O(+2) is never the lowest charge (a negative U), by at least 0.47 eV: +3 and +1 are equal at 1.83 eV from the valence band's edge."]}, "run_times": ["HSE06 relaxation and search for lower electronic states in our DFT code, 3 runs (144 atoms): 31 to 48 s each on one H100.", "HSE06 in our DFT code: both charges' relaxations, the points of both curves, and the searches for lower electronic states (144 atoms): 286 s on one H100.", "HSE06 relaxation of the perfect supercell, and band edges in the primitive cell, in our DFT code (144 atoms): 19 s on one H200.", "HSE06 electron–phonon couplings with the band edges in our DFT code (144 atoms): 167 s on one H100.", "DD-r²SCAN in our DFT code: both charges' relaxations, the points of both curves, and the searches for lower electronic states (144 atoms): 424 s on one H100.", "DD-r²SCAN relaxation of the perfect supercell, and band edges in the primitive cell, in our DFT code (144 atoms): 26 s on one H200.", "HISS in our DFT code: both charges' relaxations, the points of both curves, and the searches for lower electronic states (144 atoms): 330 s on one H100.", "HISS relaxation of the perfect supercell, and band edges in the primitive cell, in our DFT code (144 atoms): 49 s on one H200.", "r²SCAN in our DFT code: both charges' relaxations, the points of both curves, and the searches for lower electronic states (144 atoms): 1,279 s on 32 vCPUs (Intel Xeon 6975P-C).", "r²SCAN relaxation of the perfect supercell, and band edges in the primitive cell, in our DFT code (144 atoms): 21 s on 32 vCPUs (AMD EPYC)."]}